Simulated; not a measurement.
{"step": "Ru(CH2CHCHCH2)(CO)3* + O* → Ru(CH2CHCHCH2)(CO)2* + CO2*", "face": "Ru(0001)", "about": "Part of a network of reactions for the thermal atomic layer deposition of Ru on itself. The slab was cut from the crystal at rev-vdW-DF2's lattice (a = 2.711, c = 4.276 Å), and is 6.4 Å thick, with its lowest 50% of atoms held. In rev-vdW-DF2's tests of this slab with Cl, CO and an adatom, a finer k-mesh than the energies' moved an energy of adsorption by up to 0.01 eV (0.5%), a wider cell (where the site was the same) by 0.01 eV (0.6%), and more held layers by 0.07 eV (3.3%), where the percentages are of those energies' mean size.", "method": "Plane-wave PAW DFT in our DFT code. rev-vdW-DF2 made the structures and vibrations, from starts that learned potentials proposed, and r²SCAN+rVV10, optB88-vdW and RPBE are single points on those structures. optB88-vdW is close kin to rev-vdW-DF2, so their agreement shows little, and RPBE has no dispersion, so it binds large fragments too weakly. A star marks what is adsorbed. Each fragment is alone in its cell on a clean face, where a film that grows is crowded and rough. Energies are electronic, with no zero-point energy unless they say so. The slab is Ru100, with its lowest 50 atoms held, in a cell of 1.59 nm² by 25 Å, with a dipole correction. Its k-mesh is 2×2 shifted for structures and 3×3 shifted for energies, which are extrapolated from a Gaussian smearing of 0.2 eV. Each energy had a search for lower electronic states. rev-vdW-DF2's also tested for a magnet, and the other methods have spin only where it found one. Wavenumbers are with the slab held still, so by the reduced mass the stretch of a bond to one of its atoms is too low, by up to about half where that atom is much the lighter. Reactants and products are each at their lowest found, and apart, from runs that aren't among those timed here. For a metal complex that any cycle doses, a whole silane, H2, O2, O3 and N2O, that is only among the forms in which it lands from the gas. Atoms count as bonded within 1.22 times the sum of their covalent radii plus 0.1 Å, and hollows of different stacking aren't told apart.", "search": "The learned potential PET-MAD began 18 scans and 40 guesses with the bonds half made, and refined the lowest, which it also tried at 24 other places. Another learned potential climbed from 32 copies of the lowest tops. DFT tried 2 of the lowest paths, and a lower one may exist. Moves between sites and conformers are taken to be faster than the step. One calculator jumped between all these structures, which is the likely cause of any warning on its trajectory's energy.", "known_errors": ["Against 15 barriers of small molecules on Ru, Rh, Ir and NiAl, derived from measurements (three are those of functionals that match molecular beams, one of them RPBE), the mean absolute error was 0.41 eV (46% of the mean size) in rev-vdW-DF2, 0.50 (55%) in r²SCAN+rVV10, 0.35 (39%) in optB88-vdW and 0.16 (18%) in RPBE. On average rev-vdW-DF2 put the 7 from the gas 0.56 eV (77%) too low, the 5 splittings on the surface 0.29 eV (31%) too low and the 3 recombinations 0.28 eV (22%) too high. In rev-vdW-DF2, 29 differences between them of over 0.2 eV (0.87 on average) were 58% off, and 86% had the right sign. So rev-vdW-DF2 missed our pass mark (0.2 eV and 25%, with differences under 50% off and 85% right in sign). RPBE met it. Trends between faces are barely tested. No measured case had a halogen, a precursor or a large ligand, or was on Mo or a silicide.", "In all 26 whole reactions that were checked against tabulated enthalpies (of metal halides, carbonyls and RuO₄), all four methods put the way from the gaseous precursor to the film too far uphill, by a mean 1.6 to 1.9 eV a molecule (47% to 57% of the mean size). Their spread doesn't show this error, and how it's shared among the steps is unknown.", "A random 162 steps were searched again on PET-MAD alone, about three times as hard and from another seed. In rev-vdW-DF2 its top was over 0.1 eV lower (about 14% of a typical barrier) in 24, and that much higher in 11. Only 10 of the lower ones were converged saddles that lead to the products, and those were at most 0.5 eV lower.", "As a test of the program alone, VASP made r²SCAN+rVV10 single points on the same structures for 1099 steps of smaller fragments without spin. Its barriers differed from our DFT code's by a mean 0.004 eV (0.6% of their mean size), and by at most 0.03."], "outcome": "The top is a saddle that was converged on DFT's forces, with a negative curvature along its mode. DFT relaxations from its two sides gave the structures before and after it. Those could stop at 0.05 eV/Å, so either may be a shelf and no true minimum. It's the highest point of a path of several stages, not all of which DFT followed.", "top_above_the_reactants_eV": {"rev-vdW-DF2": 2.25, "r²SCAN+rVV10": 2.44, "optB88-vdW": 2.21, "RPBE": 2.04, "range": "0.40 eV, 18% of their mean size (0.23 eV without RPBE)"}, "reaction_energy_eV": {"rev-vdW-DF2": 1.53, "r²SCAN+rVV10": 1.64, "optB88-vdW": 1.49, "RPBE": 1.13, "range": "0.51 eV, 35% of their mean size (0.15 eV without RPBE)", "signs": "agree"}, "rates": {"about": "By transition-state theory, at kT/h over the highest in free energy of the top and the two sides, with no tunnelling, diffusion or count of equivalent paths. Where two fragments meet, a constant is per site, and is to be multiplied by both coverages. The adsorbate's atoms vibrate harmonically on a rigid slab, with imaginary modes and those under 50 cm⁻¹ raised to that, which understates the entropy of what is loosely bound.", "°C": [200, 300, 400], "forward": {"rev-vdW-DF2_zero_point_change_to_the_top_eV": 0.01, "rev-vdW-DF2_prefactor_over_the_top_at_300_°C_per_s": "3.3e+13", "log10_rate_constant_per_s": {"rev-vdW-DF2": [-10.6, -6.3, -3.4], "r²SCAN+rVV10": [-12.6, -8.0, -4.8], "optB88-vdW": [-10.1, -6.0, -3.1], "RPBE": [-8.4, -4.5, -1.8], "range": [4.2, 3.5, 3.0], "range_without_RPBE": [2.5, 2.0, 1.7]}}, "backward": {"rev-vdW-DF2_zero_point_change_to_the_top_eV": -0.03, "rev-vdW-DF2_prefactor_over_the_top_at_300_°C_per_s": "7.8e+12", "log10_rate_constant_per_s": {"rev-vdW-DF2": [5.5, 6.8, 7.8], "r²SCAN+rVV10": [4.6, 6.1, 7.1], "optB88-vdW": [5.5, 6.8, 7.8], "RPBE": [3.4, 5.1, 6.3], "range": [2.1, 1.7, 1.5], "range_without_RPBE": [0.9, 0.7, 0.7]}}}, "in_rev-vdW-DF2": {"apart": {"Ru(CH2CHCHCH2)(CO)3*": "Ru to 3 Ru; C to 1 Ru (×3); C to 3 Ru (×2); H to 1 Ru", "O*": "O to 3 Ru", "Ru(CH2CHCHCH2)(CO)2*": "Ru to 3 Ru; C to 2 Ru; H to 1 Ru; C to 1 Ru (×2)", "CO2*": "O to 1 Ru (×2); C to 3 Ru"}, "along_the_path": {"before": {"eV_against_the_top_on_the_structures_mesh": -1.69, "parting_Ru1–O17_Å": 2.3, "forming_C16–O18_Å": 2.89, "bonded": "Ru to 3 Ru; C to 1 Ru (×2); C to 3 Ru (×2); H to 1 Ru; O to 3 Ru"}, "top": {"eV_against_the_top_on_the_structures_mesh": 0.0, "parting_Ru1–O17_Å": 2.32, "forming_C16–O18_Å": 1.74, "bonded": "Ru to 3 Ru; C to 1 Ru (×2); C to 3 Ru; H to 1 Ru; C to 2 Ru; O to 2 Ru"}, "after": {"eV_against_the_top_on_the_structures_mesh": -0.69, "parting_Ru1–O17_Å": 2.19, "forming_C16–O18_Å": 1.33, "bonded": "Ru to 3 Ru; C to 1 Ru (×3); C to 2 Ru; H to 1 Ru; O to 1 Ru; O to 2 Ru"}}, "at_the_top": {"bonds_to_the_slab_Å": {"Ru1–Ru(s)": [2.64, 2.65, 2.96], "C7–Ru(s)": [2.29], "C9–Ru(s)": [2.24, 2.31, 2.47], "H10–Ru(s)": [1.96], "C12–Ru(s)": [2.03], "C16–Ru(s)": [2.04, 2.14], "O18–Ru(s)": [2.04, 2.09]}, "own_bonds_Å": {"Ru1–C2": 2.2, "Ru1–C5": 2.33, "C2–C5": 1.42, "C5–C7": 1.44, "C7–C9": 1.46, "C9–H10": 1.15, "Ru1–C12": 1.98, "C12–O13": 1.2, "Ru1–C14": 1.88, "C14–O15": 1.16, "Ru1–O17": 2.32, "C16–O17": 1.23, "C16–O18": 1.74}, "bader_charge_e": -1.36, "bader_charges_e": {"Ru1": 0.66, "C2": -0.11, "C5": -0.09, "C7": -0.09, "C9": -0.28, "C12": 0.67, "O13": -1.12, "C14": 0.93, "O15": -1.1, "C16": 0.77, "O17": -1.1, "O18": -0.8}, "work_function_eV": {"clean": 5.29, "with_it": 5.07}, "d_band_centre_of_the_bonded_atoms_when_clean_eV": -1.46, "largest_move_of_a_slab_atom_Å": 0.16, "wavenumbers_cm-1": "492i 49 54 64 69 103 120 144 162 175 191 197 254 261 292 303 323 342 368 382 391 418 426 430 447 474 492 509 534 561 691 773 846 900 924 951 1009 1080 1120 1181 1204 1262 1314 1422 1465 1503 1647 1967 2405 2774 2996 3034 3051 3123", "structure_Å": "Ru1 0.00 0.00 2.23; C2 -0.90 0.74 4.09; H3 -0.92 -0.06 4.83; H4 -0.40 1.66 4.41; C5 -1.97 0.81 3.17; H6 -2.68 -0.03 3.12; C7 -2.28 1.97 2.38; H8 -1.64 2.84 2.55; C9 -3.58 2.27 1.79; H10 -3.81 3.39 1.95; H11 -4.45 1.69 2.17; C12 0.78 1.80 1.98; O13 1.24 2.74 2.57; C14 1.56 -0.56 3.13; O15 2.50 -0.87 3.73; C16 -1.56 -2.02 1.63; O17 -1.10 -1.96 2.77; O18 -3.29 -2.23 1.59; Ru(s) 0.43 1.40 0.02; Ru(s) 1.76 -0.97 0.05; Ru(s) -0.97 -0.98 -0.02; Ru(s) -2.31 1.42 0.16; Ru(s) -5.02 1.35 0.01; Ru(s) -3.68 3.76 0.02; Ru(s) -2.29 -3.34 0.12; Ru(s) -3.67 -0.98 0.02"}}, "notes": ["Whatever has over nine atoms other than H is in a wider cell than the rest. Each energy is taken against its own cell's clean slab."], "notes_on_the_results": {"doubts": ["Ru(CH2CHCHCH2)(CO)3* has a ligand that touches its Ru only by another atom than the usual C, which is 2.66 Å away."]}, "run_times": ["a search for a fragment's poses with the learned potential PET-MAD (117 atoms): 2,322 s on 16 vCPUs (AMD EPYC).", "a search for a step's saddles with the learned potential PET-MAD (118 atoms): 3,266 s on 16 vCPUs (AMD EPYC).", "rev-vdW-DF2 search for a saddle and its ends in our DFT code, with the learned potential PET-MAD choosing the steps, 2 runs (118 atoms): 1,244 to 2,752 s each on 16 vCPUs (AMD EPYC).", "rev-vdW-DF2 relaxation of a slab in our DFT code (100 atoms): 82 s on 16 vCPUs (AMD EPYC).", "rev-vdW-DF2 single point on a slab in our DFT code, with a search for lower electronic states, 2 runs (100 atoms): 47 to 779 s each on 16 vCPUs (AMD EPYC).", "r²SCAN+rVV10 single point on a slab in our DFT code, with a search for lower electronic states, 2 runs (100 to 118 atoms): 266 to 679 s each on 16 vCPUs (AMD EPYC).", "optB88-vdW single point on a slab in our DFT code, with a search for lower electronic states, 2 runs (100 to 118 atoms): 78 to 144 s each on 16 vCPUs (AMD EPYC, Intel Xeon).", "RPBE single point on a slab in our DFT code, with a search for lower electronic states, 2 runs (100 to 118 atoms): 54 to 105 s each on 16 vCPUs (AMD EPYC, Intel Xeon).", "searches for saddles and their ends with a learned potential, and not DFT (118 atoms): 31 s on one shared H100.", "a run of our DFT code that needed more memory (118 atoms): 1,137 s on 16 vCPUs (AMD EPYC).", "rev-vdW-DF2 single point on a slab in our DFT code, with a search for lower electronic states (118 atoms): 350 s on 32 vCPUs (AMD EPYC).", "rev-vdW-DF2 force constants of an adsorbate by finite differences in our DFT code, 3 runs (118 atoms): 1,786 to 2,332 s each on 16 vCPUs (AMD EPYC)."]}